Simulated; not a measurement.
{"formula": "Pb4Ga4GeS12", "space_group": "P-42_1c", "property": "relaxed structure and ground state", "method": {"name": "OFR2", "program": "VASP 6.6.1", "in_general": "The crystal is relaxed with density functional theory in VASP, a plane-wave PAW code, using OFR2, a meta-GGA functional that takes the density's Laplacian in place of the orbitals' kinetic energy, with spin. DFT starts from a learned potential's guess (PET-MAD or PET-OMat) where that lies near the starting structure, and from the starting structure too where the guess goes far. A few collinear magnetic orders are tried wherever a moment survives, and the relaxation keeps the starting symmetry unless such an order lowers it. All this is at 0 K, for perfectly ordered crystals, without zero-point energy, spin–orbit coupling, a Hubbard U or long-range dispersion forces. VASP gives the energies, forces and stresses, and our own optimiser moves the atoms and the cell, with the stress corrected for the finite cutoff. In our tests 14 of 17 magnets with up to four atoms gave a result, for 4 to 38 core-hours each, and most larger ones hadn't after three hours on 16 CPUs. Its stress missed its energy's slope by enough to move the volumes of elemental H, Mn and Fe by 4 to 5%, and its forces on Zr were noisy by up to 0.08 eV/Å. Two elements that it doesn't take here converged in it to energies that seem too low by over 0.1 eV per atom, and a compound could do the same.", "caveats": ["Spin–orbit coupling, which is left out, may narrow this gap. In our tests on 186 insulators with lead, pooled over methods from PBE and r²SCAN to hybrids and G₀W₀, it took 0.3 eV off the gap in the median, and up to 1.4.", "In our tests this functional took one or more elements, which it isn't run on, to energies that seem too low by over 0.1 eV per atom. A compound could do the same."]}, "structure": {"cell": {"a": 12.7, "c": 6.095}, "sites": [["Pb", "8e", 0.008, 0.3168, 0.4112], ["Ga", "8e", 0.1481, 0.765, 0.9554], ["Ge", "2a", 0, 0, 0], ["S", "8e", 0.0178, 0.641, 0.9584], ["S", "8e", 0.091, 0.0973, 0.2372], ["S", "8e", 0.1884, 0.7964, 0.3144]], "relaxed_in": "OFR2", "starting_structure": "a measured one from the Crystallography Open Database", "before_relaxation": {"space_group": "P-42_1c", "cell": {"a": 12.673, "c": 6.128}, "sites": [["Pb", "8e", 0.0106, 0.3139, 0.4118], ["Ga", "8e", 0.1482, 0.7645, 0.9509], ["Ge", "2a", 0, 0, 0], ["S", "8e", 0.0176, 0.6401, 0.9641], ["S", "8e", 0.0933, 0.0957, 0.2388], ["S", "8e", 0.1912, 0.797, 0.3044]]}}, "values": {"volume_Å3_per_atom": 23.4, "density_g_per_cm3": 5.29, "formation_energy_eV_per_atom": -0.663, "band_gap_eV": 2.36, "least_direct_gap_eV": 2.47, "magnetic_order": "none"}, "measured": ["Measured at an unlisted temperature: a = 12.673 Å and c = 6.128 Å (Chen et al., Inorganic Chemistry, 2013; COD 4335589). The relaxed volume is 0.1% smaller. In the measured cell, the relaxed fractional coordinates put every atom within 0.08 Å of its measured place."], "notes_on_the_results": {"notes": ["Relaxed Pb₄Ga₄GeS₁₂: space group P-42_1c, 42 atoms in the primitive cell, 23.40 Å³ per atom, 5.29 g/cm³", "Neighbours: Pb has 7 S at 2.83 to 3.41 Å [1 more S at 3.82 Å]. Ga has 4 S (1 at 2.27, 2 at 2.28 and 1 at 2.29 Å) [GaS₄ tetrahedron, angles 104 to 115°]. Ge has 4 S at 2.23 Å [GeS₄ tetrahedron, angles 99 to 115°]. S1 has 1 Ga at 2.28 Å and 4 Pb at 2.83 to 3.39 Å. S2 has 1 Ge at 2.23 Å, 1 Ga at 2.27 Å (Ge–S–Ga 104°) and 1 Pb at 3.16 Å. S3 has 2 Ga at 2.28 and 2.29 Å (108° apart) and 2 Pb at 2.94 and 3.41 Å. The shortest Pb–Ga distance is 3.51 Å, Ga–Ge 3.54 Å and Ga–Ga 3.70 Å.", "Formation energy: −0.663 eV per atom, from fcc Pb (space group Fm-3m), α-Ga (space group Cmce), Ge (space group Fd-3m) and orthorhombic S₈ (space group Fddd).", "Magnetism: no moments survive from a start with parallel spins.", "Band gap (OFR2): 2.36 eV, indirect, from M to A. The least direct gap is 2.47 eV, at A. Spin–orbit coupling, which is left out, may narrow this gap. In our tests on 186 insulators with lead, pooled over methods from PBE and r²SCAN to hybrids and G₀W₀, it took 0.3 eV off the gap in the median, and up to 1.4."]}, "run_times": {"this_calculation": ["The learned potential PET-MAD, first guess at the structure, which DFT may not use (42 atoms): 26 s on 4 vCPUs (AMD EPYC).", "VASP, OFR2 single point, 2 runs (42 atoms): 12 min (4 k-points, spin-polarised, light settings) and 28 min (24 k-points) on 16 vCPUs (AMD EPYC).", "The learned potential PET-OMat, finite-difference Hessian to precondition DFT's relaxation (42 atoms): 11 s on 4 vCPUs (Intel Xeon).", "VASP, OFR2 relaxation (42 atoms, 4 k-points, 4 steps): 22 min on 16 vCPUs (AMD EPYC).", "VASP, OFR2 single point with band energies (42 atoms, 12 k-points, bands at 59 k-points): 54 min on 16 vCPUs (AMD EPYC).", "Together these used 31 vCPU-hours."]}}